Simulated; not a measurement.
{"formula": "In2MoO6", "space_group": "P4_2/mnm", "property": "electric field gradients and quadrupole couplings", "method": {"name": "r²SCAN", "program": "dft", "known_error": "In our tests on 74 crystals, 83 quadrupole couplings of various elements lay typically 10% from the measured ones, and within 25% four times in five, though small ones can be far off."}, "notes": ["The gradients are for atoms at rest. Vzz is the tensor's principal value of largest size. A coupling is the size of eQVzz/h, for the isotope's tabulated quadrupole moment Q (Stone, IAEA, INDC(NDS)-0833, 2021). A site's number counts its element's sites in the structure's order.", "Spin–orbit coupling is left out, which can move the gradients at and beside In. In our tests it moved some heavy elements' by next to nothing, and Bi's in Bi₂Se₃ by over half.", "The remaining notes are on the crystal's structure and ground state.", "The gap in r²SCAN is typically 20 to 30% too narrow, by our tests."], "values": {"sites": {"In": {"Vzz_1e21_V_per_m2": 3.77, "asymmetry": 0.72, "Vzz_axis": "at right angles to c", "isotope": "115In", "quadrupole_coupling_size_MHz": 70.4, "highest_NQR_line_MHz": 11.2}, "Mo": {"Vzz_1e21_V_per_m2": 4.19, "asymmetry": 0.05, "isotope": "95Mo", "quadrupole_coupling_size_MHz": 2.23, "highest_NQR_line_MHz": 0.668}, "O1": {"Vzz_1e21_V_per_m2": -5.22, "asymmetry": 0.5, "isotope": "17O", "quadrupole_coupling_size_MHz": 3.23, "highest_NQR_line_MHz": 0.929}, "O2": {"Vzz_1e21_V_per_m2": -4.92, "asymmetry": 0.45, "isotope": "17O", "quadrupole_coupling_size_MHz": 3.05, "highest_NQR_line_MHz": 0.881}}}, "structure": {"cell": {"a": 4.815, "c": 9.549}, "sites": [["In", "4e", 0, 0, 0.3354], ["Mo", "2a", 0, 0, 0], ["O", "4f", 0.2827, 0.2827, 0], ["O", "8j", 0.3118, 0.3118, 0.3505]], "relaxed_in": "r²SCAN", "starting_structure": "a calculated one from the Alexandria database"}, "ground_state": {"method": "r²SCAN", "program": "dft", "energy_above_hull_meV_per_atom": 79, "magnetic_order": "none"}, "notes_on_the_results": {"notes": ["By Löwdin's projections, In's p orbital along the axis of Vzz holds 0.36 electrons, and the two across it 0.38 each on average. These counts move charge from anions to cations, so they compare only between sites with like neighbours, and to about 0.03 electron. In our tests an imbalance of under 0.2 electron followed the gradient poorly."]}, "run_times": {"this_property": ["r²SCAN single point with electric field gradients (18 atoms, 192 k-points): 13 s on 4 vCPUs (AMD EPYC).", "r²SCAN single point (18 atoms, 192 k-points): 15 s on 4 vCPUs (AMD EPYC).", "Together these used 1.9 vCPU-minutes."]}}